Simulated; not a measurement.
{"formula": "Ba2MgGa2P4", "space_group": "C2/m", "property": "phonon spectrum", "method": {"name": "harmonic phonons by finite displacements in r²SCAN", "program": "The DFT code for the forces and phonopy 4.13 for the interpolation, with our own scripts for the force constants and sums", "known_error": "In our tests of r²SCAN on insulators without moments, the highest optical frequency at Γ, without any longitudinal shift, was typically 1.3% from the measured one (91 crystals) and the entropy at 298 K 1.2% (62), with nine in ten within about 6 and 4%, but one soft polar mode was 30% too low."}, "notes": ["The force constants are from frozen waves at 6 distinct wavevectors, on a superlattice that is at least 7 Å across.", "The LO–TO splitting is from Born charges and ε∞ found by perturbation theory with r²SCAN.", "The optical frequencies at Γ are without the shift of the longitudinal modes.", "On a superlattice under 10 Å across the displacements may be off by 5% or more, since it has few of the long waves on which they rest.", "The sums over the modes are given whether or not the crystal survives to each temperature, and leave out anharmonicity and thermal expansion.", "An instability between the calculated wavevectors could be missed, as could a weak one to a uniform strain.", "The Debye temperature is that of a Debye spectrum with the same mean frequency, and can lie far from the usual one, which rests on the sound waves.", "The dispersion's lines are in the reciprocal axes of the conventional cell, and run from Γ up to the wave that doubles the primitive cell. A point with * is interpolated, which is least sure for the lowest branches, and can make a real mode imaginary. At ζ = 0 the longitudinal modes have their shift for that direction. On a superlattice under 10 Å across, a low mode with * can be off by half or more, as one was in our test of HfVGe.", "Wavevectors q are in the reciprocal axes of the conventional cell."], "values": {"has_imaginary_modes": false, "highest_frequency_cm-1": 385, "optical_frequencies_at_gamma_cm-1": [51, 66, 73, 82, 100, 102, 110, 115, 122, 130, 144, 159, 168, 198, 218, 248, 256, 261, 266, 269, 299, 304, 347, 351], "highest_longitudinal_frequency_at_gamma_cm-1": 385, "frequencies_at_zone_boundary_cm-1": {"q = (1, 0, 1/2)": [39, 47, 50, 51, 82, 84, 84, 89, 96, 107, 109, 126, 135, 153, 163, 170, 216, 224, 247, 261, 268, 269, 280, 303, 307, 334, 370], "q = (0, 0, 1/2)": [39, 43, 53, 56, 67, 73, 87, 102, 107, 113, 114, 117, 129, 148, 166, 171, 195, 221, 248, 256, 266, 268, 268, 299, 310, 350, 378], "q = (1, 0, 0)": [40, 52, 54, 56, 82, 82, 86, 91, 95, 103, 103, 124, 136, 153, 156, 167, 225, 234, 249, 258, 266, 269, 270, 300, 301, 354, 377], "q = (1/2, 1/2, 1/2)": [54, 61, 65, 80, 88, 92, 96, 110, 112, 128, 129, 158, 161, 172, 187, 196, 205, 219, 255, 261, 265, 271, 278, 312, 313, 330, 341], "q = (1/2, 1/2, 0)": [56, 60, 68, 88, 89, 95, 95, 109, 112, 120, 130, 152, 153, 167, 185, 204, 204, 219, 262, 266, 268, 271, 274, 312, 313, 329, 344]}, "dispersion_cm-1": {"(ζ, 0, 0)": {"ζ = 0": [0, 0, 0, 51, 70, 73, 82, 100, 110, 115, 117, 130, 144, 144, 161, 168, 198, 248, 249, 256, 266, 269, 270, 299, 305, 351, 377], "ζ = 1/2*": [28, 29, 47, 51, 69, 78, 82, 98, 106, 107, 113, 128, 133, 155, 158, 167, 210, 243, 249, 257, 266, 269, 270, 299, 302, 353, 377], "ζ = 1": [40, 52, 54, 56, 82, 82, 86, 91, 95, 103, 103, 124, 136, 153, 156, 167, 225, 234, 249, 258, 266, 269, 270, 300, 301, 354, 377]}, "(0, ζ, 0)": {"ζ = 0": [0, 0, 0, 51, 66, 73, 86, 100, 102, 110, 115, 122, 134, 144, 159, 168, 198, 218, 256, 259, 261, 269, 299, 304, 330, 347, 351], "ζ = 1/2*": [56, 60, 68, 88, 89, 95, 96, 102, 113, 125, 133, 148, 160, 163, 188, 197, 206, 221, 261, 266, 268, 273, 274, 312, 314, 329, 344], "ζ = 1": [40, 52, 54, 56, 82, 82, 86, 91, 95, 103, 103, 124, 136, 153, 156, 167, 225, 234, 249, 258, 266, 269, 270, 300, 301, 354, 377]}, "(0, 0, ζ)": {"ζ = 0": [0, 0, 0, 51, 66, 73, 82, 100, 106, 110, 115, 130, 134, 144, 168, 179, 198, 218, 249, 256, 263, 266, 269, 299, 311, 351, 377], "ζ = 1/4*": [26, 29, 52, 53, 60, 77, 78, 97, 108, 112, 114, 129, 129, 145, 169, 174, 196, 220, 248, 256, 265, 267, 269, 299, 310, 350, 377], "ζ = 1/2": [39, 43, 53, 56, 67, 73, 87, 102, 107, 113, 114, 117, 129, 148, 166, 171, 195, 221, 248, 256, 266, 268, 268, 299, 310, 350, 378]}}, "density_of_states": {"bin_width_cm-1": 20, "percent_of_modes": [0, 1, 7, 9, 12, 8, 7, 7, 4, 5, 4, 3, 6, 10, 4, 5, 3, 4, 1, 0]}, "mean_frequency_cm-1": 178, "mean_frequency_by_element_cm-1": {"Ba": 80, "Mg": 185, "Ga": 158, "P": 235}, "debye_temperature_of_the_mean_frequency_K": 342, "widest_gap_cm-1": 0, "zero_point_energy_meV_per_atom": 33.1, "vibrational_free_energy_meV_per_atom": {"50 K": 32, "100 K": 28, "200 K": 9, "298 K": -21, "600 K": -156, "1000 K": -394}, "vibrational_entropy_J_per_K_mol_atoms": {"50 K": 4.2, "100 K": 12.0, "200 K": 24.8, "298 K": 33.8, "600 K": 50.5, "1000 K": 63.1}, "isochoric_heat_capacity_J_per_K_mol_atoms": {"50 K": 7.6, "100 K": 15.1, "200 K": 21.3, "298 K": 23.1, "600 K": 24.5, "1000 K": 24.8}, "isochoric_specific_heat_at_298_K_J_per_g_K": 0.37, "mean_on_site_force_constant_N_per_m": {"Ba": 60, "Mg": 57, "Ga": 132, "P": 112}, "rms_displacement_along_one_axis_at_298_K_Å": {"Ba": 0.109, "Mg": 0.146, "Ga": 0.099, "P": 0.097}, "rms_displacement_along_one_axis_at_0_K_Å": {"Ba": 0.042, "Mg": 0.07, "Ga": 0.045, "P": 0.053}, "rms_displacement_by_axis_at_298_K_Å": {"Ba": {"a": 0.107, "b": 0.107, "c": 0.116}, "Mg": {"a": 0.193, "b": 0.104, "c": 0.106}, "Ga": {"a": 0.102, "b": 0.093, "c": 0.108}, "P": {"a": 0.103, "b": 0.095, "c": 0.098}}}, "structure": {"cell": {"a": 15.57, "b": 3.944, "c": 7.37, "beta": 108.85}, "sites": [["Ba", "4i", 0.1223, 0, 0.5443], ["Mg", "2a", 0, 0, 0], ["Ga", "4i", 0.3335, 0, 0.0152], ["P", "4i", 0.214, 0, 0.1839], ["P", "4i", 0.4794, 0, 0.2307]], "relaxed_in": "r²SCAN", "starting_structure": "a calculated one from the Alexandria database"}, "ground_state": {"method": "r²SCAN", "program": "dft", "energy_above_hull_meV_per_atom": 72, "magnetic_order": "none"}, "notes_on_the_results": {"notes": ["The zone's boundary is listed only where a wave doubles the cell. The softest mode there has 65% of its kinetic energy on Ba, 19% on Ga and 16% on P, and moves the atoms mostly along b. Ba moves furthest.", "The spectrum has no gap wider than 6 cm⁻¹.", "The remaining notes are on the crystal's structure and ground state.", "At its size, the gap in r²SCAN is typically 20 to 40% too narrow, by our tests, and can be under half the real one."]}, "run_times": {"this_property": ["r²SCAN single point (9 atoms, 288 k-points): 20 s on 4 vCPUs (AMD EPYC).", "r²SCAN single point, 80 runs: from 12 s (9 atoms, 288 k-points) to 41 s (18 atoms, 144 k-points) on 16 vCPUs (AMD EPYC), summing to 31 min.", "r²SCAN DFPT permittivity and Born charges with their ground state (9 atoms, 135 k-points, 450-point k-mesh for the density and further k-points of its own for the field's response): 1.7 min on 16 vCPUs (AMD EPYC).", "phonopy, phonon spectrum and thermal properties from given force constants (9 atoms): 2 s on 4 vCPUs (Intel Xeon).", "phonopy, phonon density of states from given force constants (9 atoms): 2 s on 4 vCPUs (Intel Xeon).", "phonopy, phonon dispersion from given force constants (9 atoms): 1 s on 4 vCPUs (Intel Xeon).", "Together these used 8.9 vCPU-hours."]}}